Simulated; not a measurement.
{"formula": "LaTe", "space_group": "Fm-3m", "property": "a first look at the mean thermal expansion and, from orthorhombic up, each axis's", "method": {"name": "quasi-harmonic phonons in a learned potential, starting from the crystal as relaxed in r²SCAN+rVV10", "program": "the learned potential PET-OMat", "settings": {"potential": "PET-OMat"}, "run_in": "PET-OMat", "by_quantity": ["bulk modulus: PET-OMat, Reuss's bound at 300 K, on a structure that the potential relaxed and DFT didn't", "Grüneisen parameter, linear thermal expansion: PET-OMat, quasi-harmonic to first order, on a structure that the potential relaxed and DFT didn't, at 300 K", "heat capacity: PET-OMat, quasi-harmonic to first order, at constant pressure, on a structure that the potential relaxed and DFT didn't, at 300 K", "mean linear thermal expansion: PET-OMat, quasi-harmonic to first order, on a structure that the potential relaxed and DFT didn't"], "in_general": "The potential, not DFT, relaxes the crystal, whose phonons are calculated with it pulled and pushed. Grüneisen's relation gives the expansion, at the volume of 0 K. A potential's phonons can change erratically with strain. Which axis expands most is often wrong. The potential gives the forces and stresses. Our own scripts relax the crystal and take its compliance and force constants by finite differences, phonopy interpolates those, and the scripts sum over the modes.", "caveats": ["This first-order formula was chosen here over the full quasi-harmonic one because it matched measured expansions better, and this crystal may have been among those compared."]}, "notes": ["Thermal expansion, quasi-harmonic to first order, in the learned potential PET-OMat, which learned PBE. The potential itself relaxed the crystal, to 34.09 Å³ per atom, and every value here is for that structure, which DFT didn't relax. The phonons are on a dense mesh, with the crystal pulled and pushed a little. It leaves out electrons, spins, defects, melting and other changes of phase, and any anharmonicity beyond the modes' shift with strain."], "structure": {"cell": {"a": 6.462}, "sites": [["La", "4a", 0, 0, 0], ["Te", "4b", 0.5, 0.5, 0.5]], "relaxed_in": "r²SCAN+rVV10", "starting_structure": "a measured one from the Crystallography Open Database"}, "values": {"mean_linear_thermal_expansion_at_300_K_by_a_learned_potential_in_10⁻⁶/K": 12.6, "mean_linear_thermal_expansion_from_300_to_1000_K_by_a_learned_potential_in_10⁻⁶/K": 12.8, "mean_Grüneisen_parameter_at_300_K_by_a_learned_potential": 1.68, "thermal_pressure_coefficient_at_300_K_by_a_learned_potential_in_MPa/K": 2.0, "Reuss_bulk_modulus_at_300_K_by_a_learned_potential_in_GPa": "50.9 (and 53.5 at 0 K without vibrations)", "heat_capacity_at_constant_pressure_at_300_K_by_a_learned_potential_in_J/(K·mol_of_atoms)": 24.9, "thermal_expansion_along_a_at_300_K_by_a_learned_potential_in_10⁻⁶/K": 12.6, "thermal_expansion_along_b_at_300_K_by_a_learned_potential_in_10⁻⁶/K": 12.6, "thermal_expansion_along_c_at_300_K_by_a_learned_potential_in_10⁻⁶/K": 12.6}, "notes_on_the_results": {"notes": ["At 300 K the mean linear coefficient is 12.6 × 10⁻⁶/K. The mean coefficient is 10.6 at 100 K, 12.3 at 200 K, 12.7 at 400 K, 12.8 at 500 K, 12.8 at 700 K, 12.9 at 1000 K and 12.9 at 1300 K, and averages 12.8 from 300 to 1000 K. The modes and the stiffness are kept as at 0 K, so a real crystal's coefficient usually rises further when hot.", "At 300 K the coefficient is the mean Grüneisen parameter, 1.68, times the heat capacity, 1.19 J/(K cm³), over three times the bulk modulus, 52.9 GPa by Reuss's bound, all at the volume that zero-point motion gives at 0 K. The first two multiply to the thermal pressure coefficient, by which the pressure rises at fixed volume: 2.00 MPa/K.", "The lowest third of the modes, at 49 cm⁻¹ on average and with 61% of their kinetic energy on La, have a Grüneisen parameter of 0.93, and add 2.4 × 10⁻⁶/K to the mean coefficient. For the middle third (99 cm⁻¹, 51% on Te) those are 2.04 and 5.1, and for the highest (134 cm⁻¹, 60% on Te) 2.09 and 5.1.", "Zero-point motion changes the static crystal's volume by +0.29%, and warming to 300 K by a further +0.90%. That takes the bulk modulus from the static crystal's 53.5 GPa to 50.9. The heat capacity at 300 K is 24.5 J/(K·mol of atoms) at constant volume, and 24.9 at constant pressure."]}, "run_times": {"this_calculation": ["The learned potential PET-OMat, relaxation (2 atoms): 6 s on 4 vCPUs (AMD EPYC).", "The learned potential PET-OMat, relaxation, and quasi-harmonic phonons in supercells (2-atom unit cell): 17 s on 4 vCPUs (AMD EPYC).", "Together these used 92 vCPU-seconds."]}}